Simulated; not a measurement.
{"formula": "Sc2C", "space_group": "P6_3/mmc", "property": "relaxed structure and formation energy", "method": {"name": "r²SCAN", "program": "dft", "known_error": "On alloys and other crystals with few anions or none in our tests, it missed measured formation enthalpies by 0.05 eV per atom and volumes by 1.5% on average. Its competing phases and elements may have used any of our builds. Put on one zero, their energies agreed within 0.13 meV per atom in nine of ten, but about one magnetic run in fifty ended in another state."}, "notes": ["A learned potential took the relaxation's first steps, and DFT finished it. No distortion of lower symmetry was looked for, except any that an order of spins or orbitals brings, so the crystal may be unstable against one.", "The hull is built from a list of measured and predicted phases of these elements, in the same method. Most of those were relaxed by a learned potential and then loosely by DFT, which in a few left the potential's cell as it was.", "In our tests the cohesive energies of 22 transition metals missed by 0.4 eV per atom on average, and a compound carries its elements' errors in proportion.", "The states at the Fermi level are averaged over about 0.1 eV.", "The formation energy is relative to hcp Sc (ferromagnetic in r²SCAN, unlike the real metal; the moments lower that metal by about 40 meV per Sc atom) and graphite."], "caution": "Some of these results are doubtful; see the notes after them.", "values": {"formation_energy_eV_per_atom": -0.533, "energy_above_hull_meV_per_atom": 46, "cohesive_energy_eV_per_atom": 5.76, "band_gap_eV": 0.0, "states_at_fermi_level_per_eV_per_atom": 0.45, "unenhanced_sommerfeld_coefficient_mJ_per_K2_per_mol_of_atoms": 1.05, "density_g_per_cm3": 3.13, "volume_Å3_per_atom": 18.03, "magnetic_order": "ferromagnetic", "kind_of_order_is_decided_in_this_method": false, "net_moment_μB_per_formula_unit": 0.27, "dimensions_of_bonding": 3, "is_polar": false, "nearest_neighbours_Å": {"Sc–C": 2.27}, "neighbours": {"Sc": "3 C at 2.27 Å and 10 Sc (3 at 3.11, 1 at 3.25 and 6 at 3.31 Å)", "C": "6 Sc at 2.27 Å [CSc₆ octahedron, angles 87 to 93°]"}, "lowest_mixture_of_other_formulas": [{"formula": "Sc4C3", "space_group": "I-43d", "share_of_atoms": 0.778, "formation_energy_eV_per_atom": -0.641, "structure_is_from": "the Materials Project"}, {"formula": "Sc", "share_of_atoms": 0.222}], "energy_above_that_mixture_meV_per_atom": -35}, "structure": {"cell": {"a": 3.308, "c": 11.415}, "sites": [["Sc", "4f", "1/3", "2/3", 0.1077], ["C", "2a", 0, 0, 0]], "relaxed_in": "r²SCAN", "before_relaxation": {"source": "a calculated one from the Alexandria database", "space_group": "P6_3/mmc", "cell": {"a": 3.315, "c": 11.481}, "sites": [["Sc", "4f", "1/3", "2/3", 0.1072], ["C", "2a", 0, 0, 0]]}}, "notes_on_the_results": {"notes": ["In a separate calculation of its elastic constants at 0 K, a strain lowered the structure's energy, so it came out mechanically unstable. These values are for it undistorted.", "Through its 3 C, Sc shares edges with 3 Sc, and corners with 9 Sc (Sc–C–Sc 93 to 180°).", "The crystal lies 46 meV per atom above another structure of this formula, one built by analogy with a form of Lu₂C, in space group R-3m. That structure has a formation energy of −0.579 eV per atom and 17.7 Å³ per atom, and is listed with 3 atoms in its primitive cell. On its own mesh of k-points, that structure's gap is zero in r²SCAN.", "The magnetic order is undecided, since the lowest states are too close to rank with confidence. DFT often gives a metal weak moments that the real one lacks, so this one's may not be real."]}, "run_times": {"relaxation_and_ground_state": ["The learned potential PET-MAD, first guess at the structure, which DFT may not use (6 atoms): 13 s on 4 vCPUs (Intel Xeon).", "r²SCAN single point, 9 runs (6 atoms): from 7 s (98 k-points, spin-polarised) to 23 s (576 k-points, spin-polarised, light settings) on 4 vCPUs (AMD EPYC), summing to 2.1 min.", "r²SCAN single point, 2 runs (12 atoms, 288 k-points, spin-polarised, light settings): 10 to 23 s each on 16 vCPUs.", "r²SCAN relaxation (6 atoms, 484 k-points, spin-polarised, 5 steps): 11 s on 16 vCPUs (AMD EPYC).", "r²SCAN relaxation (6 atoms, 484 k-points, 5 steps): 12 s on 4 vCPUs (AMD EPYC).", "r²SCAN single point with band energies (6 atoms, 1,125 k-points, bands at 184 k-points, spin-polarised): 10 s on 16 vCPUs (AMD EPYC).", "Together these used 24 vCPU-minutes."]}}